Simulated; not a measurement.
{"formula": "Cu2V2O7", "space_group": "Fdd2", "property": "barrier to an ion's migration", "of": {"ion": "Cu", "charge": 2, "mechanism": "vacancy", "path": "the easiest"}, "method": {"name": "r²SCAN in a supercell, on paths from nudged elastic bands in the learned potential PET-OMat", "program": "The DFT code, with UPET 0.3.1 and ASE 3.30 for the paths", "known_error": "For doubly charged ions in magnets we have compared only two barriers with measurements, and r²SCAN+U was within the measured range for Co in CoO, and 0.4 eV above it for Ni in NiO, where half of that came from a saddle that ended in a higher electronic state."}, "notes": ["The barrier is the least energy, above the lowest form of one isolated vacancy, at which the hops that were found join into an endless path. The energy to make the vacancy, its binding to other defects, and zero-point motion are left out.", "The supercell has 66 atoms and repeats every 8.6 Å, with the crystal's lattice held. The vacancy is made by removing Cu²⁺, against a uniform background charge, so no polaron goes with it.", "The potential's own figures and the size corrections come from structures that the learned potential PET-OMat relaxed and DFT didn't. The potential was trained on PBE, and has no notion of charge.", "Each energy has its own size correction, for the strain between the defect and its periodic copies, which the potential finds in a cell of 264 atoms.", "The search follows a limited number of forms and hops, and can miss a lower path.", "Fixed settings of the search for hops, unless a run says otherwise: BFGS relaxes the defect's forms to 0.015 eV/Å or for 150 steps, whichever comes first. Each hop is first relaxed halfway along, in up to 5 of the roomiest ways past the atoms in between. Only hops that may bear on a barrier, and a few more, get a band, by one of those ways. Another way gets one only if its middle lies below that band's top, so a lower way can be missed. A band starts with 5 to 9 images between its ends, and has springs of 1 eV/Å² and the improved tangent. FIRE moves it to 0.3 eV/Å or for 25 steps, and then, with its top image climbing and looser limits for the others, to 0.04 eV/Å or for 80 steps. A band that passes a resting place is split there. A top image that hasn't settled is then moved on its own, by BFGS. A hop is given up if its ends relax to other places, if over 0.12 eV/Å is left on its top image, or if an atom jumps over 2.2 Å between images. In a larger cell BFGS relaxes each form and saddle to 0.01 eV/Å or for 110 steps, with a saddle kept from moving along its unstable mode, or along its band if none is found. It counts as lost there if its fastest atom's distance to one of its 4 nearest neighbours changes by over 0.3 Å. Any band still running 120 minutes into the search is stopped, and so is any relaxation at 180 minutes.", "Fixed settings of the denser bands in PET-OMat: up to 12 hops that still have no saddle, and may decide the easiest path or the barrier that was asked for, get such bands from two starts, and keep the lower. Those have 7 to 35 images between their ends, whatever number the run has set, and springs of 5 eV/Å². FIRE moves them whole for up to 250 steps, and only then do their top images climb, by BFGS. They are given up 220 minutes into the search, and in this potential the search's other two limits on time are 180 minutes longer than usual.", "Fixed settings of DFT's correction of a hop: it takes up to 10 quasi-Newton steps, which start from the potential's force constants and move no atom over 0.2 Å. They end once the next is predicted to change the energy by under 0.02 eV, or 0.06 after the last that is allowed, and that change is added. A saddle whose first forces reach 0.15 eV/Å (rms) is also tested by a step off it, if any step is left.", "The remaining notes are on the crystal's structure and ground state.", "A real form can lie above another if it is made at high pressure or temperature. DFT can also misrank two forms, as r²SCAN puts rutile above anatase, and hcp Co above bcc.", "r²SCAN can choose the wrong magnetic order, or give one to a crystal that really has none."], "caution": "Some of these results are doubtful; see the notes after them.", "values": {"barrier_eV": 1.1, "path_crosses_the_crystal": "along ⟨101⟩, or along a like direction in a separate row", "hops_calculated_in_DFT": [{"between": "two Cu sites", "length_Å": 3.14, "saddle_above_the_lowest_form_eV": 1.1}], "neighbours_of_the_moving_ion": {"at_the_limiting_saddle": "3 O at 1.82 to 1.93 Å", "nearest_other_atom_there": "O at 2.33 Å", "nearest_O_there_had_they_not_moved": "1.42 to 2.68 Å", "nearest_O_when_it_is_on_its_lattice_site": "4 at 1.90 to 1.95 Å"}, "size_correction_in_the_barrier_eV": -0.04, "by_the_learned_potential_alone": {"barrier_eV": 0.78, "energies_along_the_limiting_hop_without_size_correction_eV": [0.0, 0.23, 0.62, 0.82, 0.56, 0.17, 0.0], "limiting_hop_bows_by_Å": 0.7}}, "structure": {"cell": {"a": 8.594, "b": 20.524, "c": 6.371}, "sites": [["Cu", "16b", 0.1184, 0.0851, 0], ["V", "16b", 0.0958, 0.3002, 0.7309], ["O", "8a", 0, 0, 0.3985], ["O", "16b", 0.0562, 0.248, 0.2713], ["O", "16b", 0.0586, 0.3563, 0.5279], ["O", "16b", 0.0987, 0.0883, 0.7036]], "relaxed_in": "r²SCAN", "starting_structure": "a measured one from the Crystallography Open Database"}, "ground_state": {"method": "r²SCAN", "program": "dft", "energy_above_hull_meV_per_atom": 8, "magnetic_order": "antiferromagnetic"}, "notes_on_the_results": {"notes": ["The path that was followed crosses the crystal along ⟨101⟩. With other hops, which only the potential followed here and puts no higher than the limiting one, a path crosses the crystal in all three directions.", "The supercell's net moment is 1.0 μB with the vacancy at rest, and 1.0 at the saddle, where the moving Cu has 0.6. Each was started from one pattern of spins, and other states of the spins or orbitals, which weren't searched, could shift the barrier. Hops that differ only in the spins of their two sites count as one, so another of them may be lower.", "On the potential's vacancy and saddle, r²SCAN found forces of 0.37 eV/Å (rms). Relaxing them in r²SCAN moved atoms by up to 0.16 Å. That took 2 steps for the vacancy and 3 steps for the saddle.", "Of 6 candidate hops, the potential has a finished band for 3. With no correction for the cell's size, it has the limiting hop's top at 0.82 eV. The lowest hops that this calculation left to the potential are one of 4.04 Å in the ab plane, with its top at 0.74 eV; one of 5.35 Å along ⟨101⟩, at 1.22 eV. Those with no finished band include one of 5.37 Å along ⟨011⟩, whose roughly relaxed middle lies at 1.35 eV.", "Joining hops into one network in all three directions takes 1.14 eV without a size correction, by a calculation that rests partly on structures which only the potential relaxed.", "For such a defect a potential can be much farther from DFT than for a simple ion in a salt. To the potential this lattice is squeezed, with a mean pressure of 4.7 GPa, which can shift its own values. PET-OMat learned the oxides and fluorides of V with a Hubbard U. PET-OMat takes no spins as input, and learned mostly from parallel ones.", "In the supercell the potential has 0.82 eV for the saddle that limits its own easiest path, and on the same structures, with no atom moved, a second potential, MACE-MPA-0, has 0.75 eV.", "The remaining notes are on the crystal's structure and ground state.", "The crystal lies 8 meV per atom above another structure of this formula, a measured one (COD 9009357) in space group C2/c.", "Without a U, the gap in r²SCAN of a compound with moments on an open d shell can be several times too narrow."]}, "run_times": {"this_property": ["The learned potential PET-OMat, relaxations and nudged elastic bands for a vacancy's hops, then single points of the smaller cell in MACE-MPA-0 (65 atoms, at least 3 paths, minima and saddles relaxed again with 263 atoms): 3.8 min on 16 vCPUs (Intel Xeon).", "The learned potential PET-OMat, finite-difference Hessian to precondition DFT's steps, 2 runs (65 atoms): 32 to 33 s each on 4 vCPUs (Intel Xeon).", "r²SCAN single point, 2 runs (65 atoms, 1 k-point, spin-polarised, charged cell): 41 to 44 s each on 4 vCPUs (AMD EPYC).", "r²SCAN single point, 6 runs (65 atoms, 1 k-point, spin-polarised, charged cell): 30 to 43 s each on 4 vCPUs (AMD EPYC), summing to 3.6 min.", "Together these used 85 vCPU-minutes."]}}